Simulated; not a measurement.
{"material": "amorphous SiO₂/largely crystalline HfO₂ with an oxide layer of 75% Hg and 25% Ta", "family": "dipole layers between amorphous silica and largely crystalline hafnia", "design": {"dopant": "Hg", "codopant": "Ta", "share": 25}, "added_cations_1e14_per_cm2": {"Hg": 5.44, "Ta": 1.81}, "method": "Learned potentials made this structure. NEP89 quenched the two films, and PET-MAD relaxed them, and then, with every mass set to 25 u, melted the middle of the stack at 5000 K, held it at 3200 K for 4.5 ps, cooled it to 1400 K in 9 ps and then to 100 K, and relaxed it. r²SCAN at 500 eV (PAW, Γ point, dipole correction) then relaxed it for up to 12 steps, towards 0.12 eV/Å. Atoms tagged 0 stayed where the potentials put them, and those tagged 2 moved as one body. The undoped stacks' and crystalline oxides' values were calculated beforehand in the DFT code, with the same PAW files. A threshold shift is the vacuum step of a blank, which is the same stack with a layer of HfO₂, less this stack's.", "check_against_measurements": "This method missed its check: for six elements, differences between mean shifts were 0.32 V off, where 0.25 was allowed and predicting no change gives 0.44. That supports a large change's direction, and not its size. The other quantities are unchecked. No measured shift was compared for Hg.", "limits": "There is no silicon channel, gate metal or fixed charge, and the layer was put at the interface by hand. The potentials have no explicit long-range electrostatics. PET-MAD's energies favour large dipoles more than r²SCAN's do, so it probably exaggerates differences between layers. The slab's free faces can set its gap. The melt's height is fixed by an assumed volume for each oxide, which the added thickness mostly repeats.", "note": "This is one small glass. Its step scatters from glass to glass by 0.6 to 1.2 V, depending on the layer, so only the mean of many is a prediction. A state's shares are as the DFT code divides it among the atoms, and another division would give other shares.", "zero_of_the_shifts": "The blank only adds HfO₂ to HfO₂, which should shift nothing, yet its vacuum step lies 0.26 ± 0.05 V from that of the stack with no layer, for an unknown cause. So the zero of these shifts is unsure by about that much, and those from the blank were mostly more negative than the measured ones.", "left_out_of_the_mean_because": "the gap was under 0.2 eV", "r2SCAN": {"vacuum_step_hafnia_less_silica_eV": -1.791, "slab_gap_eV": 0.117, "highest_filled_state_shares": {"O": 0.94, "Si": 0.05, "Hf": 0.0, "Hg": 0.01, "Ta": 0.0}, "lowest_empty_state_shares": {"O": 0.51, "Si": 0.02, "Hf": 0.01, "Hg": 0.45, "Ta": 0.01}, "threshold_shift_V": 0.84, "largest_force_left_eV_per_angstrom": 1.613, "dopants": {"Hg": {"effective_coordination_number": 2.2, "oxygen_bond_angstrom": 2.056, "share_of_its_oxygens_on_Si": 0.46, "share_of_its_oxygens_on_Hf": 0.38}, "Ta": {"effective_coordination_number": 5.28, "oxygen_bond_angstrom": 1.951, "share_of_its_oxygens_on_Si": 0.09, "share_of_its_oxygens_on_Hf": 0.73}}, "Si_O_Si_bridges": 44, "oxygens_on_one_Si": 9, "O_O_bonds": 0}, "structure_from_the_learned_potentials": {"cell_angstrom": [10.5, 10.5, 29.0], "elements": "O O O O Si O O Si O O O Si O O Si O O Si O O O O O O O O O O Si O Si O Si O O Si O Si O O O O Si O Si O O Si O O Si Si Si O O Si O O O O O Si Si O Si Si O Si Si Si O O O O O O O O O O Hf Hf Hf Hf Hf O Hf O O Hf Hf O O O O O O O O Hf O O O Hf Hf O Hf O O Hf Hf O Hf O O Hf O O O O O O Hf O O Hf Hf Hf O O Hf Hf Hf O Hf O O O O O O O O O Hg O O O O O Hg O O Hg Ta Hg O O Hg O Hg Ta O", "tags": "0100001010110000100011001011011001110111011010101010100011111110001101102121212122212111221212222211221212211112222121111221121121112222111112211111111111111111111", "positions_angstrom": [[1.927, 1.31, 7.542], [6.788, 9.253, 13.318], [3.949, 4.829, 5.771], [0.362, 1.265, 5.421], [1.901, 1.433, 5.909], [4.692, 8.739, 5.286], [6.229, 6.35, 12.002], [2.369, 4.428, 5.9], [3.862, 2.119, 15.84], [0.579, 6.617, 7.344], [0.08, 3.877, 11.797], [4.761, 6.063, 12.688], [9.398, 4.539, 7.122], [5.057, 4.369, 7.971], [8.849, 8.543, 5.966], [2.846, 0.21, 5.394], [0.308, 9.13, 12.042], [0.757, 1.27, 8.658], [10.086, 7.746, 5.245], [2.122, 8.178, 5.765], [5.113, 0.719, 14.041], [8.637, 5.588, 11.698], [7.41, 8.107, 5.333], [7.438, 3.297, 8.347], [4.991, 4.393, 10.399], [5.612, 6.641, 6.58], [4.837, 8.11, 9.669], [2.403, 8.67, 10.46], [5.364, 5.053, 6.54], [8.119, 3.053, 11.093], [3.88, 3.759, 11.318], [6.166, 9.104, 7.405], [8.04, 3.655, 6.87], [2.406, 4.222, 10.839], [0.242, 5.1, 9.473], [8.817, 8.533, 9.147], [9.86, 1.13, 7.854], [5.345, 1.511, 15.497], [5.879, 2.312, 9.595], [0.716, 2.605, 9.541], [2.357, 2.89, 5.347], [8.235, 9.998, 9.321], [7.331, 6.223, 10.811], [6.804, 4.389, 6.059], [0.904, 3.938, 10.411], [1.598, 4.3, 7.356], [4.387, 9.356, 12.141], [5.981, 8.136, 6.097], [6.074, 0.686, 11.622], [1.528, 5.65, 5.146], [5.085, 1.273, 10.463], [9.491, 1.085, 6.266], [6.088, 3.93, 9.195], [8.904, 10.156, 5.815], [3.611, 9.394, 7.592], [0.962, 7.053, 5.827], [4.228, 4.505, 12.753], [10.359, 8.275, 9.637], [7.927, 7.587, 10.17], [0.911, 0.133, 9.783], [7.029, 5.283, 9.587], [5.602, 10.227, 12.852], [3.868, 8.291, 11.004], [8.875, 8.168, 7.54], [4.966, 9.235, 8.483], [0.256, 5.11, 7.86], [3.711, 6.874, 11.751], [8.983, 3.961, 12.048], [3.306, 9.262, 5.993], [0.876, 9.185, 10.518], [4.79, 0.082, 9.41], [8.444, 2.309, 6.046], [2.562, 6.565, 23.792], [8.384, 7.64, 17.864], [2.558, 1.316, 23.795], [7.759, 10.237, 18.36], [6.059, 9.005, 23.851], [1.052, 3.068, 18.54], [4.307, 1.355, 21.841], [9.512, 3.352, 16.499], [9.56, 5.194, 22.321], [4.31, 2.608, 23.425], [0.811, 7.857, 23.422], [0.719, 1.464, 19.688], [7.808, 7.858, 23.422], [0.053, 5.648, 17.828], [0.769, 6.66, 19.611], [9.579, 0.123, 20.158], [7.809, 1.358, 21.84], [0.81, 2.607, 23.423], [8.055, 3.899, 15.389], [2.56, 9.006, 23.854], [4.142, 10.343, 18.408], [0.811, 4.079, 22.034], [0.806, 1.357, 21.839], [2.56, 3.757, 23.852], [9.558, 6.562, 23.793], [7.807, 6.608, 21.838], [4.087, 7.818, 17.947], [2.434, 9.103, 18.049], [6.058, 6.564, 23.793], [9.56, 3.753, 23.846], [5.881, 8.07, 16.312], [2.562, 10.444, 22.326], [9.713, 6.97, 16.413], [6.059, 1.315, 23.795], [6.06, 5.194, 22.322], [6.035, 2.533, 20.26], [9.616, 5.347, 20.19], [7.851, 6.71, 19.62], [7.746, 1.351, 19.69], [7.809, 9.331, 22.035], [6.06, 10.444, 22.325], [9.56, 9.002, 23.846], [6.06, 3.756, 23.849], [9.575, 9.307, 18.458], [4.308, 6.605, 21.836], [9.631, 7.922, 19.976], [0.701, 7.988, 17.814], [2.405, 8.063, 19.751], [6.142, 7.843, 19.457], [4.309, 4.079, 22.035], [4.309, 7.856, 23.423], [8.33, 5.836, 15.58], [2.514, 5.529, 20.134], [7.81, 2.608, 23.423], [5.92, 9.306, 17.893], [9.463, 3.943, 18.411], [4.31, 9.329, 22.036], [2.6, 0.741, 20.238], [6.002, 3.947, 18.8], [4.287, 6.629, 19.617], [9.561, 10.444, 22.323], [0.814, 9.33, 22.036], [2.56, 5.194, 22.322], [7.809, 4.08, 22.034], [6.389, 2.772, 15.441], [4.655, 5.297, 18.184], [6.042, 5.392, 20.275], [7.711, 5.117, 18.351], [5.987, 0.098, 20.153], [9.56, 1.312, 23.795], [0.809, 6.605, 21.838], [9.45, 9.18, 16.272], [2.463, 4.173, 17.412], [0.059, 7.422, 14.591], [7.546, 2.67, 18.2], [0.857, 0.033, 18.247], [8.705, 3.692, 13.589], [9.467, 2.553, 19.886], [2.369, 0.943, 15.034], [5.909, 0.363, 16.502], [2.923, 8.69, 15.965], [7.854, 9.31, 15.014], [4.123, 7.248, 15.942], [8.258, 1.28, 10.184], [4.7, 6.696, 14.18], [4.256, 2.664, 18.576], [0.846, 9.46, 14.521], [3.888, 2.102, 11.249], [9.904, 7.199, 12.526], [4.43, 1.267, 19.761], [2.994, 5.817, 16.237]]}, "structure_after_r2SCAN": {"cell_angstrom": [10.5, 10.5, 29.0], "elements": "O O O O Si O O Si O O O Si O O Si O O Si O O O O O O O O O O Si O Si O Si O O Si O Si O O O O Si O Si O O Si O O Si Si Si O O Si O O O O O Si Si O Si Si O Si Si Si O O O O O O O O O O Hf Hf Hf Hf Hf O Hf O O Hf Hf O O O O O O O O Hf O O O Hf Hf O Hf O O Hf Hf O Hf O O Hf O O O O O O Hf O O Hf Hf Hf O O Hf Hf Hf O Hf O O O O O O O O O Hg O O O O O Hg O O Hg Ta Hg O O Hg O Hg Ta O", "tags": "0100001010110000100011001011011001110111011010101010100011111110001101102121212122212111221212222211221212211112222121111221121121112222111112211111111111111111111", "positions_angstrom": [[1.927, 1.31, 7.542], [6.981, 9.231, 13.141], [3.949, 4.829, 5.771], [0.362, 1.265, 5.421], [1.901, 1.433, 5.909], [4.692, 8.739, 5.286], [6.236, 6.316, 11.892], [2.369, 4.428, 5.9], [3.849, 2.035, 15.471], [0.579, 6.617, 7.344], [-0.021, 3.813, 11.791], [4.775, 5.988, 12.532], [9.398, 4.539, 7.122], [5.057, 4.369, 7.971], [8.849, 8.543, 5.966], [2.846, 0.21, 5.394], [0.529, 9.114, 12.158], [0.757, 1.27, 8.658], [10.086, 7.746, 5.245], [2.122, 8.178, 5.765], [5.319, 0.696, 13.92], [8.614, 5.537, 11.557], [7.41, 8.107, 5.333], [7.438, 3.297, 8.347], [4.986, 4.335, 10.416], [5.612, 6.641, 6.58], [4.898, 8.067, 9.64], [2.491, 8.73, 10.454], [5.364, 5.053, 6.54], [8.062, 3.076, 10.884], [3.857, 3.692, 11.309], [6.166, 9.104, 7.405], [8.04, 3.655, 6.87], [2.365, 4.132, 10.878], [0.242, 5.098, 9.483], [8.831, 8.528, 9.14], [9.86, 1.13, 7.854], [5.438, 1.514, 15.37], [5.776, 2.288, 9.468], [0.677, 2.599, 9.538], [2.357, 2.89, 5.347], [8.235, 9.978, 9.295], [7.317, 6.226, 10.693], [6.804, 4.389, 6.059], [0.857, 3.914, 10.421], [1.598, 4.3, 7.356], [4.518, 9.301, 12.125], [5.981, 8.136, 6.097], [6.16, 0.69, 11.515], [1.528, 5.65, 5.146], [5.09, 1.258, 10.42], [9.491, 1.085, 6.266], [6.074, 3.915, 9.16], [8.904, 10.156, 5.815], [3.611, 9.394, 7.592], [0.962, 7.053, 5.827], [4.22, 4.457, 12.727], [10.344, 8.321, 9.777], [7.923, 7.589, 10.117], [0.914, 0.153, 9.818], [6.967, 5.313, 9.48], [5.784, 10.187, 12.726], [3.946, 8.266, 10.962], [8.875, 8.168, 7.54], [4.966, 9.235, 8.483], [0.256, 5.11, 7.86], [3.688, 6.84, 11.671], [8.858, 3.895, 11.957], [3.306, 9.262, 5.993], [0.959, 9.209, 10.546], [4.74, 0.032, 9.446], [8.444, 2.309, 6.046], [2.724, 6.237, 23.31], [8.647, 7.404, 17.36], [2.72, 0.988, 23.313], [8.023, 10.036, 17.853], [6.222, 8.677, 23.369], [1.204, 2.83, 18.093], [4.469, 1.027, 21.359], [9.675, 3.32, 16.026], [9.723, 4.866, 21.839], [4.472, 2.28, 22.943], [0.973, 7.529, 22.941], [0.882, 1.239, 19.26], [7.971, 7.53, 22.941], [0.313, 5.434, 17.444], [0.966, 6.46, 19.226], [9.762, -0.143, 19.698], [7.971, 1.03, 21.358], [0.972, 2.279, 22.942], [8.091, 4.037, 15.321], [2.723, 8.677, 23.373], [4.372, 10.064, 18.005], [0.974, 3.751, 21.553], [0.968, 1.028, 21.357], [2.723, 3.428, 23.371], [9.721, 6.234, 23.311], [7.969, 6.279, 21.356], [3.886, 7.496, 17.651], [2.554, 9.073, 18.079], [6.22, 6.236, 23.311], [9.722, 3.425, 23.364], [5.83, 7.955, 16.055], [2.725, 10.116, 21.844], [10.154, 6.773, 16.029], [6.222, 0.987, 23.313], [6.222, 4.866, 21.84], [6.224, 2.24, 19.671], [9.699, 5.071, 19.677], [8.029, 6.415, 19.072], [7.976, 1.11, 19.241], [7.972, 9.002, 21.553], [6.222, 10.116, 21.843], [9.723, 8.674, 23.364], [6.223, 3.428, 23.368], [9.772, 9.063, 18.028], [4.47, 6.277, 21.354], [9.734, 7.655, 19.534], [0.971, 7.797, 17.516], [2.411, 7.974, 19.661], [6.302, 7.555, 18.938], [4.472, 3.75, 21.554], [4.472, 7.528, 22.941], [8.709, 5.886, 15.041], [2.704, 5.296, 19.612], [7.973, 2.28, 22.942], [6.184, 9.177, 17.553], [9.719, 3.69, 18.008], [4.472, 9.0, 21.554], [2.754, 0.328, 19.703], [6.177, 3.634, 18.154], [4.52, 6.279, 19.147], [9.724, 10.115, 21.841], [0.976, 9.002, 21.554], [2.723, 4.865, 21.841], [7.972, 3.752, 21.552], [6.321, 2.859, 15.547], [4.866, 5.083, 17.59], [6.255, 5.043, 19.715], [7.856, 4.891, 17.6], [6.196, -0.189, 19.657], [9.722, 0.983, 23.314], [0.971, 6.276, 21.356], [9.92, 8.903, 15.763], [2.647, 3.956, 16.948], [0.702, 7.001, 14.192], [7.899, 2.469, 17.796], [0.933, -0.122, 17.756], [8.381, 3.607, 13.446], [9.673, 2.309, 19.526], [2.675, 0.806, 14.403], [6.046, 0.436, 16.382], [2.936, 8.714, 15.539], [8.332, 9.146, 14.573], [4.078, 7.123, 15.688], [8.246, 1.304, 10.022], [4.814, 6.65, 14.004], [4.338, 2.426, 18.156], [1.586, 8.959, 13.854], [3.909, 2.035, 11.287], [10.057, 6.599, 12.63], [4.628, 1.021, 19.31], [2.939, 5.676, 15.775]]}, "run_times": ["melt and quench of 2 cells with the learned potential PET-MAD, 64 runs (163 atoms): 2,090 to 4,747 s each on 4 vCPUs (AMD EPYC, Intel Xeon).", "r²SCAN relaxation, 121 runs (163 atoms): 178 to 1,068 s each on 16 vCPUs (AMD EPYC, Intel Xeon).", "HSE06 single point, 3 runs (163 atoms): 569 to 988 s each on 16 vCPUs (AMD EPYC, Intel Xeon)."]}